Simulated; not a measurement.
{"step": "Al(iPr-amd)(C2H5)2* → Al(iPr-amd)(C2H5)* + C2H5*", "abbreviations": {"iPr-amd": "N,N'-diisopropylacetamidinate, C8H17N2"}, "face": "Ni₂Al₃(10-11)", "about": "Part of a network of reactions for the thermal atomic layer deposition of Ni2Al3 on itself. The slab was cut from the crystal at rev-vdW-DF2's lattice (a = 4.023, c = 4.895 Å), and is 8.5 Å thick, with its lowest 56% of atoms held and Al outermost. In rev-vdW-DF2 it had the lowest surface energy of 27 endings of 9 low-index faces that aren't polar, each in its smallest cell, at chemical potentials midway between those of the film's equilibria with its two neighbouring solids. In rev-vdW-DF2's tests of this slab with Cl, CO and an adatom, a finer k-mesh than the energies' moved an energy of adsorption by up to 0.01 eV (0.9%), a wider cell (where the site was the same) by 0.01 eV (0.9%), and more held layers by 0.04 eV (2.9%), where the percentages are of those energies' mean size.", "method": "Plane-wave PAW DFT in our DFT code. rev-vdW-DF2 made the structures and vibrations, from starts that learned potentials proposed, and r²SCAN+rVV10, optB88-vdW and RPBE are single points on those structures. optB88-vdW is close kin to rev-vdW-DF2, so their agreement shows little, and RPBE has no dispersion, so it binds large fragments too weakly. A star marks what is adsorbed. Each fragment is alone in its cell on a clean face, where a film that grows is crowded and rough. Energies are electronic, with no zero-point energy unless they say so. The slab is Al96Ni48, with its lowest 80 atoms held, in a cell of 1.93 nm² by 30 Å, with a dipole correction. Its k-mesh is 2×2 shifted for structures and 3×3 for energies, which are extrapolated from a Gaussian smearing of 0.2 eV. Each energy had a search for lower electronic states. rev-vdW-DF2's also tested for a magnet, and the other methods have spin only where it found one. Wavenumbers are with the slab held still, so by the reduced mass the stretch of a bond to one of its atoms is too low, by up to about half where that atom is much the lighter. Reactants and products are each at their lowest found, and apart, from runs that aren't among those timed here. Free molecules and solids were relaxed in rev-vdW-DF2 too, in cells and meshes of their own, and each method has one cutoff for them and the slab. Atoms count as bonded within 1.22 times the sum of their covalent radii plus 0.1 Å, and hollows of different stacking aren't told apart.", "search": "The learned potential PET-MAD began 18 scans and 40 guesses with the bonds half made, and refined the lowest, which it also tried at 24 other places. Another learned potential climbed from 32 copies of the lowest tops. DFT tried 3 of the lowest paths, and a lower one may exist. Moves between sites and conformers are taken to be faster than the step. One calculator jumped between all these structures, which is the likely cause of any warning on its trajectory's energy.", "known_errors": ["Against 15 barriers of small molecules on Ru, Rh, Ir and NiAl, derived from measurements (three are those of functionals that match molecular beams, one of them RPBE), the mean absolute error was 0.41 eV (46% of the mean size) in rev-vdW-DF2, 0.50 (55%) in r²SCAN+rVV10, 0.35 (39%) in optB88-vdW and 0.16 (18%) in RPBE. On average rev-vdW-DF2 put the 7 from the gas 0.56 eV (77%) too low, the 5 splittings on the surface 0.29 eV (31%) too low and the 3 recombinations 0.28 eV (22%) too high. In rev-vdW-DF2, 29 differences between them of over 0.2 eV (0.87 on average) were 58% off, and 86% had the right sign. So rev-vdW-DF2 missed our pass mark (0.2 eV and 25%, with differences under 50% off and 85% right in sign). RPBE met it. Trends between faces are barely tested. No measured case had a halogen, a precursor or a large ligand, or was on Mo or a silicide.", "In all 26 whole reactions that were checked against tabulated enthalpies (of metal halides, carbonyls and RuO₄), all four methods put the way from the gaseous precursor to the film too far uphill, by a mean 1.6 to 1.9 eV a molecule (47% to 57% of the mean size). Their spread doesn't show this error, and how it's shared among the steps is unknown.", "A random 162 steps were searched again on PET-MAD alone, about three times as hard and from another seed. In rev-vdW-DF2 its top was over 0.1 eV lower (about 14% of a typical barrier) in 24, and that much higher in 11. Only 10 of the lower ones were converged saddles that lead to the products, and those were at most 0.5 eV lower.", "As a test of the program alone, VASP made r²SCAN+rVV10 single points on the same structures for 1099 steps of smaller fragments without spin. Its barriers differed from our DFT code's by a mean 0.004 eV (0.6% of their mean size), and by at most 0.03."], "outcome": "The top is a saddle that was converged on DFT's forces, with a negative curvature along its mode. DFT relaxations from its two sides gave the structures before and after it. Those could stop at 0.05 eV/Å, so either may be a shelf and no true minimum.", "top_above_the_reactants_eV": {"r²SCAN+rVV10": 1.03, "optB88-vdW": 1.02, "RPBE": 1.07}, "top_above_the_free_molecule_eV": {"r²SCAN+rVV10": -0.88, "optB88-vdW": -0.91, "RPBE": 1.8, "signs": "differ, but only by RPBE's"}, "reaction_energy_eV": {"rev-vdW-DF2": -1.0, "r²SCAN+rVV10": -1.01, "optB88-vdW": -0.98, "RPBE": -1.21, "range": "0.23 eV, 22% of their mean size (0.03 eV without RPBE)", "signs": "agree"}, "rates": {"about": "By transition-state theory, at kT/h over the highest in free energy of the top and the two sides, with no tunnelling, diffusion or count of equivalent paths. Where two fragments meet, a constant is per site, and is to be multiplied by both coverages. The adsorbate's atoms vibrate harmonically on a rigid slab, with imaginary modes and those under 50 cm⁻¹ raised to that, which understates the entropy of what is loosely bound.", "°C": [200, 300, 400], "forward": {"rev-vdW-DF2_zero_point_change_to_the_top_eV": -0.05, "rev-vdW-DF2_prefactor_over_the_top_at_300_°C_per_s": "7.3e+12", "log10_rate_constant_per_s": {"rev-vdW-DF2": [3.2, 4.9, 6.1], "r²SCAN+rVV10": [2.4, 4.3, 5.6], "optB88-vdW": [2.5, 4.4, 5.7], "RPBE": [2.0, 3.9, 5.3], "range": [1.2, 1.0, 0.8], "range_without_RPBE": [0.8, 0.6, 0.5]}}, "backward": {"rev-vdW-DF2_zero_point_change_to_the_top_eV": -0.04, "rev-vdW-DF2_prefactor_over_the_top_at_300_°C_per_s": "1.6e+12", "log10_rate_constant_per_s": {"rev-vdW-DF2": [-8.3, -4.7, -2.1], "r²SCAN+rVV10": [-9.1, -5.4, -2.7], "optB88-vdW": [-8.7, -5.0, -2.5], "RPBE": [-11.7, -7.5, -4.6], "range": [3.4, 2.8, 2.5], "range_without_RPBE": [0.8, 0.7, 0.6]}}, "from_the_gas": {"about": "Of an ideal gas that is trapped at every collision, and then either leaves or takes this step, on 15 sites a nm².", "collisions_per_site_and_s_at_10_Pa": [5400.0, 4900.0, 4500.0], "log10_chance_per_collision": {"rev-vdW-DF2": [-1.0, -2.5, -3.5], "r²SCAN+rVV10": [-0.4, -1.9, -3.0], "optB88-vdW": [-0.3, -1.6, -2.8], "RPBE": [-28.8, -25.5, -23.1], "range": [28.5, 23.9, 20.3], "range_without_RPBE": [0.7, 0.9, 0.7]}}}, "in_rev-vdW-DF2": {"apart": {"Al(iPr-amd)(C2H5)2*": "C to 1 Al; N to 1 Al (×2)", "Al(iPr-amd)(C2H5)*": "Al to 3 Al; C to 1 Al; N to 1 Al (×2)", "C2H5*": "C to 1 Al"}, "along_the_path": {"before": {"parting_Al1–C2_Å": 2.01, "bonded": "C to 1 Al; N to 1 Al (×2)"}, "top": {"eV_against_the_top_on_the_structures_mesh": 0.0, "parting_Al1–C2_Å": 2.33, "bonded": "Al to 2 Al; C to 1 Al (×2); H to 1 Al; N to 1 Al (×2)"}, "after": {"eV_against_the_top_on_the_structures_mesh": -1.75, "parting_Al1–C2_Å": 3.94, "bonded": "Al to 3 Al; C to 1 Al (×2); N to 1 Al (×2)"}}, "at_the_top": {"bonds_to_the_slab_Å": {"Al1–Al(s)": [2.78, 3.15], "C2–Al(s)": [2.44], "H3–Al(s)": [1.95], "C20–Al(s)": [2.09], "N21–Al(s)": [2.02], "N32–Al(s)": [2.0]}, "own_bonds_Å": {"Al1–C2": 2.33, "C2–C5": 1.53, "Al1–C9": 2.04, "C9–C12": 1.54, "C16–C20": 1.52, "Al1–N21": 2.0, "C20–N21": 1.58, "N21–C22": 1.51, "C22–C24": 1.53, "C22–C28": 1.53, "Al1–N32": 2.16, "C20–N32": 1.55, "N32–C33": 1.5, "C33–C35": 1.54, "C33–C39": 1.53}, "bader_charge_e": -1.95, "bader_charges_e": {"Al1": 2.03, "C2": -0.58, "C5": -0.0, "C9": -0.6, "C12": 0.04, "C16": 0.02, "C20": -0.1, "N21": -1.44, "C22": 0.32, "C24": -0.01, "C28": 0.01, "N32": -1.39, "C33": 0.32, "C35": 0.0, "C39": 0.01}, "work_function_eV": {"clean": 3.88, "with_it": 3.48}, "largest_move_of_a_slab_atom_Å": 0.38, "wavenumbers_cm-1": "251i 52 70 73 79 89 111 125 132 144 146 160 163 173 188 193 197 204 210 222 231 238 253 263 274 291 299 315 333 346 352 380 405 423 430 454 460 501 508 555 574 609 661 699 734 821 836 847 901 905 910 914 918 923 930 948 962 976 997 1011 1034 1058 1081 1084 1104 1106 1125 1147 1147 1153 1183 1239 1288 1302 1308 1319 1324 1333 1341 1353 1356 1360 1367 1390 1405 1410 1417 1417 1419 1422 1427 1428 1431 1438 1442 1450 1455 1458 1463 2603 2787 2860 2887 2891 2902 2911 2913 2916 2925 2935 2952 2954 2972 2972 2973 2975 2984 2988 3008 3012 3016 3019 3020 3035 3047 3059", "structure_Å": "Al1 0.00 0.00 2.51; C2 -1.12 2.05 2.46; H3 -1.19 3.05 1.93; H4 -0.49 2.40 3.29; C5 -2.53 1.70 2.92; H6 -2.98 0.89 2.31; H7 -2.53 1.34 3.96; H8 -3.23 2.55 2.87; C9 -0.17 -0.03 4.55; H10 0.81 -0.43 4.89; H11 -0.12 1.04 4.81; C12 -1.26 -0.65 5.44; H13 -1.16 -1.74 5.51; H14 -1.20 -0.26 6.47; H15 -2.28 -0.45 5.07; C16 2.82 -2.20 3.23; H17 3.85 -1.82 3.22; H18 2.90 -3.28 3.12; H19 2.40 -2.00 4.24; C20 2.02 -1.61 2.07; N21 1.96 -0.03 2.12; C22 2.83 0.64 3.15; H23 2.74 0.07 4.08; C24 4.32 0.69 2.80; H25 4.51 1.49 2.05; H26 4.91 0.96 3.69; H27 4.72 -0.25 2.40; C28 2.37 2.07 3.44; H29 1.38 2.11 3.89; H30 2.37 2.68 2.52; H31 3.08 2.54 4.14; N32 0.53 -2.05 2.08; C33 0.05 -2.97 3.17; H34 0.44 -2.59 4.13; C35 0.48 -4.44 3.03; H36 -0.08 -4.92 2.20; H37 1.55 -4.58 2.85; H38 0.20 -4.99 3.95; C39 -1.48 -2.94 3.22; H40 -1.89 -1.92 3.23; H41 -1.90 -3.47 2.35; H42 -1.83 -3.47 4.12; Al(s) -0.60 -0.07 -0.20; Al(s) 2.06 0.59 0.20; Al(s) -0.85 2.54 0.09; Al(s) 2.82 -2.18 0.23; Al(s) 0.04 -2.62 0.23"}}, "notes": ["Whatever has over nine atoms other than H is in a wider cell than the rest. Each energy is taken against its own cell's clean slab.", "In RPBE the reactant lies above the free molecule at this structure, so that method's rates here mean little.", "No barrier was sought between the gas and its adsorbed state."], "run_times": ["a search for a fragment's poses with the learned potential PET-MAD (186 atoms): 2,754 s on 16 vCPUs (Intel Xeon).", "a search for a step's saddles with the learned potential PET-MAD (186 atoms): 3,563 s on 16 vCPUs (AMD EPYC).", "rev-vdW-DF2 search for a saddle and its ends in our DFT code, with the learned potential PET-MAD choosing the steps, 2 runs (186 atoms): 912 to 2,886 s each on 16 vCPUs (AMD EPYC, Intel Xeon).", "rev-vdW-DF2 relaxation of a slab in our DFT code (144 atoms): 128 s on 16 vCPUs (Intel Xeon).", "a run of our DFT code that needed more memory, 2 runs (144 to 186 atoms): 414 to 572 s each on 16 vCPUs (Intel Xeon).", "rev-vdW-DF2 single point on a slab in our DFT code, with a search for lower electronic states, 2 runs (144 to 186 atoms): 515 to 583 s each on 32 vCPUs (AMD EPYC, Intel Xeon).", "r²SCAN+rVV10 single point on a slab in our DFT code, with a search for lower electronic states, 2 runs (144 to 186 atoms): 364 to 550 s each on 16 vCPUs (Intel Xeon).", "optB88-vdW single point on a slab in our DFT code, with a search for lower electronic states, 2 runs (144 to 186 atoms): 165 to 301 s each on 16 vCPUs (Intel Xeon).", "RPBE single point on a slab in our DFT code, with a search for lower electronic states, 2 runs (144 to 186 atoms): 130 to 268 s each on 16 vCPUs (AMD EPYC, Intel Xeon).", "rev-vdW-DF2 single point on a slab in our DFT code, with a search for lower electronic states (144 atoms): 91 s on 16 vCPUs (Intel Xeon).", "searches for saddles and their ends with a learned potential, and not DFT (186 atoms): 28 s on one shared H100.", "rev-vdW-DF2 force constants of an adsorbate by finite differences in our DFT code, 7 runs (186 atoms): 1,517 to 6,424 s each on 16 vCPUs (AMD EPYC, Intel Xeon)."]}